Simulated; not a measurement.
{"formula": "PuIrSn", "space_group": "P-62m", "property": "relaxed structure and formation energy", "method": {"name": "r²SCAN", "program": "dft", "known_error": "On compounds of Pa to Cm in our tests, with or without rVV10, it missed over 50 measured formation enthalpies by 0.07 to 0.08 eV per atom and 147 volumes by 2.2% on average."}, "notes": ["A learned potential took the relaxation's first steps, and DFT finished it. No distortion of lower symmetry was looked for, except any that an order of spins or orbitals brings, so the crystal may be unstable against one.", "The values with spin–orbit coupling rest on a further run, with no atom moved and the spins started along c. All the others leave it out. With Pa to Cm we haven't tested the coupling's effect on the formation energy against measurement, and it can differ much between functionals and between programs.", "The hull is built from a list of measured and predicted phases of these elements, in the same method. Most of those were relaxed by a learned potential and then loosely by DFT, which in a few left the potential's cell as it was.", "In our tests the cohesive energies of 22 transition metals missed by 0.4 eV per atom on average, and a compound carries its elements' errors in proportion.", "In our tests the cohesive energies of Th to Cm missed by up to 1 eV per atom.", "The density takes Pu's mass number as 244.", "A label such as Ir1 counts that element's sites, in the structure's order.", "Our list of phases has no other structure of this formula, so none was compared.", "r²SCAN puts grey tin, the reference for Sn, about 0.1 eV per atom too far below white tin, the metal (against the real difference in Mehl et al., arXiv:2010.07168). So a metal's formation energy can be about 0.1 eV too high for each Sn atom, as our fit to measured intermetallics also finds, with a wide scatter. That changes its energy above the hull only where elemental Sn is a competing phase.", "A partly filled 5f shell has several states in r²SCAN, and a calculation can end in one that is up to 0.1 eV per atom above the lowest, with another gap and another ranking of the magnetic orders. In our tests, r²SCAN's volumes for metals with moments on plutonium ran from 6% too small to 10% too large.", "The moments on plutonium are the spins alone, without the orbital moment, which opposes the spin and is usually as large or larger. The real moments on plutonium, and their order, may be quite different, and in many such metals they vanish. With five 5f electrons plutonium's real moment is about 1 μB at most, and with six it is zero, so a larger spin here doesn't mean a larger real moment.", "Plutonium has no stable isotope, so this crystal is radioactive.", "DFT can miss strong correlation in the 5f bands of plutonium, so the real states at the Fermi level may be quite different.", "r²SCAN can give a metal moments that are too large, or that the real one lacks, and can choose the wrong order."], "caution": "Some of these results are doubtful; see the notes after them.", "values": {"formation_energy_eV_per_atom": -0.759, "energy_above_hull_meV_per_atom": 0, "cohesive_energy_eV_per_atom": 5.3, "band_gap_eV": 0.0, "states_at_fermi_level_per_eV_per_atom": null, "unenhanced_sommerfeld_coefficient_mJ_per_K2_per_mol_of_atoms": null, "density_g_per_cm3": 14.32, "volume_Å3_per_atom": 21.45, "magnetic_order": "antiferromagnetic", "kind_of_order_is_decided_in_this_method": true, "net_moment_μB_per_formula_unit": 0.0, "formation_energy_with_spin_orbit_eV_per_atom": -0.767, "band_gap_with_spin_orbit_eV": 0.0, "states_at_fermi_level_with_spin_orbit_per_eV_per_atom": null, "dimensions_of_bonding": 3, "is_polar": false, "nearest_neighbours_Å": {"Ir–Sn": 2.77, "Pu–Ir": 3.02}, "neighbours": {"Pu": "5 Ir (4 at 3.02 and 1 at 3.06 Å) and 6 Sn (2 at 3.20 and 4 at 3.36 Å)", "Ir1": "6 Sn at 2.77 Å and 3 Pu at 3.06 Å", "Ir2": "3 Sn at 2.81 Å and 6 Pu at 3.02 Å", "Sn": "4 Ir (2 at 2.77 and 2 at 2.81 Å), 6 Pu (2 at 3.20 and 4 at 3.36 Å) and 2 Sn at 3.25 Å"}, "shortest_distances_of_other_pairs_Å": {"Pu–Pu": 3.86}, "lowest_mixture_of_other_formulas": [{"formula": "Pu2Sn5", "space_group": "Cmmm", "share_of_atoms": 0.389, "formation_energy_eV_per_atom": -0.463, "structure_is_by_analogy": true}, {"formula": "PuIr2", "space_group": "Fd-3m", "share_of_atoms": 0.333, "formation_energy_eV_per_atom": -0.699}, {"formula": "Pu2Ir2Sn", "space_group": "P4/mbm", "share_of_atoms": 0.278, "formation_energy_eV_per_atom": -0.667, "structure_is_by_analogy": true}], "energy_above_that_mixture_meV_per_atom": -161}, "structure": {"cell": {"a": 7.402, "c": 4.068}, "sites": [["Pu", "3f", 0.4131, 0, 0], ["Ir", "1a", 0, 0, 0], ["Ir", "2d", "1/3", "2/3", 0.5], ["Sn", "3g", 0.7468, 0, 0.5]], "relaxed_in": "r²SCAN", "before_relaxation": {"source": "a calculated one from the Open Quantum Materials Database", "space_group": "P-62m", "cell": {"a": 7.428, "c": 4.057}, "sites": [["Pu", "3f", 0.4131, 0, 0], ["Ir", "1a", 0, 0, 0], ["Ir", "2d", "1/3", "2/3", 0.5], ["Sn", "3g", 0.746, 0, 0.5]]}}, "notes_on_the_results": {"notes": ["The formation energy is relative to distorted δ-Pu (not its usual form, antiferromagnetic in r²SCAN, unlike the real metal), fcc Ir and grey Sn.", "The relaxed crystal is itself among the listed phases, one built by analogy.", "In its magnetic order, a distortion shifts atoms by up to 0.02 Å, which is averaged out in the structure that is given.", "No value is given for the states at the Fermi level or the Sommerfeld coefficient, since the states vary too steeply with energy there for an average to describe them."]}, "run_times": {"relaxation_and_ground_state": ["The learned potential PET-OMat, first guess at the structure, which DFT may not use (9 atoms): 14 s on 4 vCPUs (AMD EPYC).", "r²SCAN single point, 5 runs (9 atoms, spin-polarised): from 79 s (54 k-points) to 21 min (270 k-points, light settings) on 4 vCPUs (Intel Xeon), summing to 35 min.", "r²SCAN single point, 10 runs (18 atoms, spin-polarised): from 26 s (135 k-points, light settings) to 9.1 min (180 k-points, light settings) on 16 vCPUs, summing to 36 min.", "r²SCAN single point (18 atoms, 240 k-points, spin-polarised): 13 min on 32 vCPUs (Intel Xeon).", "r²SCAN relaxation, 4 runs (spin-polarised): from 2.2 min (9 atoms, 250 k-points, 6 steps) to 17 min (18 atoms, 5×5×5 k-mesh, 5 steps) on 16 vCPUs (Intel Xeon), summing to 32 min.", "r²SCAN single point with band energies (18 atoms, 240 k-points, bands at 102 k-points, spin-polarised): 5.2 min on 16 vCPUs (Intel Xeon).", "r²SCAN single point with density of states (18 atoms, 48 k-points, 384-point k-mesh for the density of states, spin-polarised): 2.2 min on 16 vCPUs (Intel Xeon).", "r²SCAN+SOC single point with density of states (18 atoms, 48 k-points, 384-point k-mesh for the density of states): 22 min on 16 vCPUs (Intel Xeon).", "Together these used 36 vCPU-hours."]}}